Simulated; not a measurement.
{"formula": "Y2MnPd3Si4", "space_group": "P-4m2", "property": "magnetic moments under pressure", "method": {"name": "r²SCAN, from cells of slightly less and more volume with the shape and atoms relaxed, at 0 K", "program": "dft", "known_error": "In our tests of r²SCAN on three strongly magnetic metals, the net moment's fall with pressure was within 12% of the measured one in two of them, but three times too small in YFe₂, and in 29 crystals whose d ln m/d ln V was 1 or more, another meta-GGA found no magnetic order in half, and typically differed by a factor of two in the rest."}, "notes": ["The remaining notes are on the crystal's structure and ground state.", "r²SCAN can give a metal moments that are too large, or that the real one lacks, and can choose the wrong order."], "values": {"log_moment_slope_with_log_volume": 0.74, "hydrostatic_bulk_modulus_GPa": 126}, "structure": {"cell": {"a": 4.063, "c": 10.276}, "sites": [["Y", "2g", 0, 0.5, 0.2524], ["Mn", "1a", 0, 0, 0], ["Pd", "1b", 0.5, 0.5, 0], ["Pd", "1c", 0.5, 0.5, 0.5], ["Pd", "1d", 0, 0, 0.5], ["Si", "2g", 0, 0.5, 0.632], ["Si", "2g", 0, 0.5, 0.8597]], "relaxed_in": "r²SCAN", "starting_structure": "a calculated one, made by putting other elements into a structure from the Materials Project or the Crystallography Open Database and relaxing it with the learned potential PET-OMat"}, "ground_state": {"method": "r²SCAN", "program": "dft", "energy_above_hull_meV_per_atom": 0, "magnetic_order": "antiferromagnetic"}, "notes_on_the_results": {"notes": ["With 2% less and more volume (steps of 0.02 in ln V), and the shape and atoms relaxed, in the same magnetic order, the pressure changes by +2.63 and −2.42 GPa, which is a bulk modulus of 126 GPa. Each 1% of volume changes a by 0.37% and c by 0.26%.", "The integral of the spin density's size, which is 0.44 μB per atom, changes by −1.53% when squeezed and by +1.41% when stretched, so d ln m/d ln V is 0.74."]}, "run_times": {"this_property": ["r²SCAN relaxation in a fixed cell, 6 runs (40 atoms, 144 k-points, spin-polarised): from 2.6 min (1 step) to 6.5 min (4 steps) on 16 vCPUs (AMD EPYC), summing to 27 min."]}}